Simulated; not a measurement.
{"formula": "KH4F5", "space_group": "I4_1/a", "property": "point defect", "of": {"defect": "Na on K's site"}, "method": {"name": "HSE06 supercell at one k-point, with the atoms held where r²SCAN left them after a search in PBEsol, and corrected for its size", "program": "VASP 6.6.1, with our DFT code for the band gap and the permittivities, and pydefect 0.10.1 for the correction"}, "notes": ["Charges from +2 to −2 were calculated, in a supercell of 100 atoms whose images lie 11.7 Å apart. There, at one mean-value k-point, away from Γ, VASP relaxed 14 defect structures with PBEsol, and then, with r²SCAN, the best at each charge that the defect held. A relaxation stops, often at its first step in the second functional, once it is predicted to gain under 4 meV more in the first or 8 meV in the second, and that gain is counted. One that runs out of steps may have up to 50 meV left. The size correction (after Kumagai and Oba) uses a static permittivity of 3.5 to 3.9 by axis.", "An electron that might trap itself beside it wasn't sought. Only the nearest neighbours are listed, so longer bonds may be left out.", "The remaining notes are on the crystal's structure and ground state.", "The gap of a halide in r²SCAN is typically 25 to 35% too narrow, by our tests."], "caution": "Some of these results are doubtful; see the notes after them.", "structure": {"origin_choice": 2, "cell": {"a": 6.215, "c": 12.791}, "sites": [["K", "4a", 0, 0.25, 0.125], ["H", "16f", 0.1218, 0.0961, 0.6885], ["F", "4b", 0, 0.25, 0.625], ["F", "16f", 0.2045, 0.4927, 0.2714]], "relaxed_in": "r²SCAN", "starting_structure": "a measured one from the Crystallography Open Database"}, "values": {"host_band_gap_eV": 9.95, "stable_charges": null, "transition_levels": [{"charges": "+1/0", "above_valence_band_eV": null, "below_conduction_band_eV": null}]}, "ground_state": {"method": "r²SCAN", "program": "our DFT code", "energy_above_hull_meV_per_atom": 0, "magnetic_order": "none"}, "notes_on_the_results": {"notes": ["VASP then ran HSE06 on two of the defect's structures and on the perfect cell, with the atoms held. Those are the states that were stable in r²SCAN or might become so, and the hybrid hasn't tested any other charge. The valence-band top is the perfect cell's highest level, moved by r²SCAN's step from its k-point to the true top, and the gap of 9.9 eV is HSE06's by our DFT code.", "The study in r²SCAN has these doubts. A hole traps itself beside it by 2.89 eV, and in the perfect crystal by 2.93 eV, so the defect hardly binds it, and the energy and levels at a charge of +1 aren't counted. The hybrid ran only on its structures, so a level beside a charge of +1 isn't settled here either.", "As the Fermi level rises through the gap, the defect's charge seems to go from +1 to 0. (+1/0) isn't settled, and came out 0.99 eV above the valence-band top and 8.95 eV below the conduction-band bottom. No negative state was found to be stable in the gap.", "Counting from the valence-band top, the study from r²SCAN's energies, in the same gap, has (+1/0) at 2.89 eV. That study's energy at a charge of +1 isn't plain r²SCAN's, whose self-interaction tends to spread a carrier. The trapped hole's energy is taken from its orbital, as calculated in the same structure without that carrier. Not all of that study's levels are settled.", "At a charge of 0, it has 8 F at 2.46 to 2.49 Å and 8 H at 3.11 Å, where K had 8 F at 2.72 Å and 8 H at 3.29 Å. At a charge of +1, with one unpaired electron and 99% of the atoms' spin on two F, it has 8 F at 2.31 to 2.86 Å and 6 H at 2.92 to 3.13 Å, where K had 8 F at 2.72 Å and 8 H at 3.29 Å (of which 2 H are now 3.51 to 3.68 Å away), and lies 0.3 Å off the site, and one F atom has moved 1.3 Å off its site.", "With self-interaction taken out, the study in r²SCAN traps a hole 2.89 eV from the valence-band top, at a charge of +1. Methods can differ by half an eV or more on such a carrier, even on one structure.", "HSE06 often makes so wide a gap too narrow, by a few tenths of an eV or, in the widest, by over 2 eV, so levels may lie further from one edge or both than is given, and one just inside the true gap may be missed.", "The remaining notes are on the crystal's structure and ground state.", "Its volume ends 8% smaller than in the measured structure from which it began, which is beyond the usual error."], "on_the_method": {"known_error": "This sort of defect wasn't checked systematically, but donors' levels deeper than 0.1 eV were 0.3 eV from measured ones on average, and anion vacancies' 0.5 eV."}}, "run_times": {"this_property": ["Our DFT code, r²SCAN single point, 2 runs (20 atoms): 7 s (36 k-points) and 15 s (144 k-points) on 4 vCPUs (AMD EPYC).", "Our DFT code, HSE06 single point with band energies (20 atoms, 3×3×3 k-mesh, bands at 1 k-point): 23 s on 16 vCPUs (AMD EPYC).", "Our DFT code, r²SCAN single point with band energies (20 atoms, 75 k-points, bands at 4 k-points): 7 s on 4 vCPUs (AMD EPYC).", "Our DFT code, r²SCAN DFPT Γ-point phonons, permittivity and Born charges with their ground state (20 atoms, 36 k-points, further k-points of its own for the field's response): 20 s on 16 vCPUs (AMD EPYC).", "pydefect, finite-size charge corrections, 16 runs: 2 to 3 s each on 4 vCPUs (AMD EPYC), summing to 42 s.", "Its runs, timed or not, include those on the perfect crystal, and the semilocal search for the defect's structures."]}}